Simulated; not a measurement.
{"formula": "CuRhO2", "space_group": "R-3m", "property": "point defect", "of": {"defect": "C on O's site"}, "method": {"name": "DD-RSH-CAM supercell at one k-point, with the atoms held where r²SCAN left them after a search in PBEsol, and corrected for its size", "program": "VASP 6.6.1, with our DFT code for the band gap and the permittivities, and pydefect 0.10.1 for the correction", "known_error": "Four deep acceptors' levels were 0.4 to 1.2 eV deeper than measured."}, "notes": ["Charges from 0 to −2 were calculated, in a supercell of 72 atoms whose images lie 9.6 Å apart. There, at one mean-value k-point, away from Γ, VASP relaxed nine defect structures with PBEsol, and then, with r²SCAN, the best at each charge that the defect held. A relaxation stops, often at its first step in the second functional, once it is predicted to gain under 4 meV more in the first or 8 meV in the second, and that gain is counted. One that runs out of steps may have up to 50 meV left. The size correction (after Kumagai and Oba) uses a static permittivity of 9.2 to 12.3 by axis.", "Only the nearest neighbours are listed, so longer bonds may be left out.", "The remaining notes are on the crystal's structure and ground state.", "r²SCAN puts Cu's and Ag's filled d levels too high, so such a compound's gap is typically 0.8 to 1.5 eV too narrow, and can close."], "caution": "Some of these results are doubtful; see the notes after them.", "structure": {"cell": {"a": 3.085, "c": 17.024}, "sites": [["Cu", "3a", 0, 0, 0], ["Rh", "3b", 0, 0, 0.5], ["O", "6c", 0, 0, 0.1072]], "relaxed_in": "r²SCAN", "starting_structure": "a measured one from the Crystallography Open Database"}, "values": {"host_band_gap_eV": 2.59, "stable_charges": [0, -1, -2], "further_charges_may_be_stable": true, "transition_levels": [{"charges": "0/-1", "above_valence_band_eV": 1.08, "below_conduction_band_eV": 1.51}, {"charges": "-1/-2", "above_valence_band_eV": 1.93, "below_conduction_band_eV": 0.66}]}, "ground_state": {"method": "r²SCAN", "program": "our DFT code", "energy_above_hull_meV_per_atom": 0, "magnetic_order": "none"}, "notes_on_the_results": {"notes": ["VASP then ran DD-RSH-CAM on four of the defect's structures and on the perfect cell, with the atoms held. Those are the states that were stable in r²SCAN or might become so, and the hybrid hasn't tested any other charge. The valence-band top is the perfect cell's highest level, moved by r²SCAN's step from its k-point to the true top, and the gap of 2.6 eV is DD-RSH-CAM's by our DFT code. DD-RSH-CAM's share of exact exchange falls from 100% at short range to 10% at long range, which is the inverse of the crystal's electronic permittivity, and is half way between at 0.3 Å. Where a band edge is made of d levels whose shell isn't full, DD-RSH-CAM's gap can be far too wide: by 1 to 3 eV in the monoxides from MnO to NiO (Liu et al., 2020, J. Phys.: Condens. Matter 32, 015502). In our tests it is 0.7 eV too wide in TiO₂, whose shell is empty, and in LiCoO₂, whose cobalt has no moment, it is 6.5 eV where HSE06 gives 4.2. In our tests DD-RSH-CAM gives Cu₂O its measured gap, but makes those of CuCl, CuBr and CuI 0.5 to 0.8 eV too wide.", "As the Fermi level rises through the gap, the defect's charge goes from 0 to −1, then −2. (0/−1) lies 1.08 eV above the valence-band top and 1.51 eV below the conduction-band bottom. (−1/−2) lies 1.93 eV above the valence-band top and 0.66 eV below the conduction-band bottom. No positive state was found to be stable in the gap.", "Counting from the valence-band top, the study from r²SCAN's energies, in HSE06's gap of 2.3 eV, has (0/−1) at 1.37 eV; (−1/−2) at 1.90 eV. That puts (0/−1) 0.89 eV and (−1/−2) 0.36 eV below HSE06's conduction-band bottom.", "At a charge of −2, it has 1 Cu at 1.83 Å and 3 Rh at 1.98 Å, where O had 1 Cu at 1.83 Å and 3 Rh at 2.05 Å. At a charge of −1, with one unpaired electron and 70% of the atoms' spin on three Rh, one C and one Cu, it has 1 Cu at 1.86 Å and 3 Rh at 1.94 Å, where O had 1 Cu at 1.83 Å and 3 Rh at 2.05 Å. At a charge of 0, it has 1 Cu at 1.89 Å and 3 Rh at 1.91 Å, where O had 1 Cu at 1.83 Å and 3 Rh at 2.05 Å.", "At a charge of 0, DD-RSH-CAM leaves a force of 1.3 eV/Å, net of any in the perfect cell, on an atom, so that state might gain up to some tenths of an eV by relaxing.", "No run was made at a positive charge, since the search stops where PBEsol shows no level of the defect's own for more holes, so such a state isn't ruled out."]}, "run_times": {"this_property": ["Our DFT code, r²SCAN DFPT permittivity and Born charges with their ground state (4 atoms, 500 k-points, further k-points of its own for the field's response): 18 s on 4 vCPUs (AMD EPYC).", "Our DFT code, RPA@r²SCAN dielectric matrix at one q-point with its ground state (4 atoms, 16 k-points, 420 empty bands, 150 eV screening cutoff): 4 s on 4 vCPUs (AMD EPYC).", "Our DFT code, DD-RSH-CAM single point (4 atoms, 432 k-points): 26 s on 16 vCPUs (AMD EPYC).", "Our DFT code, DD-RSH-CAM's screened stand-in single point with band energies (4 atoms, 432 k-points, bands at 4 k-points): 42 s on 16 vCPUs (AMD EPYC).", "Our DFT code, r²SCAN single point (4 atoms, 256 k-points): 4 s on 4 vCPUs (AMD EPYC).", "Our DFT code, HSE06 single point with band energies (4 atoms, 432 k-points, bands at 4 k-points): 44 s on 16 vCPUs (AMD EPYC).", "Our DFT code, r²SCAN single point with band energies (4 atoms, 400 k-points, bands at 4 k-points): 6 s on 4 vCPUs (AMD EPYC).", "Our DFT code, r²SCAN DFPT Γ-point phonons, permittivity and Born charges with their ground state (4 atoms, 500 k-points, further k-points of its own for the field's response): 29 s on 4 vCPUs (Intel Xeon Platinum 8488C).", "pydefect, finite-size charge corrections, 13 runs: 2 to 3 s each on 4 vCPUs (AMD EPYC), summing to 31 s.", "Its runs, timed or not, include those on the perfect crystal, and the semilocal search for the defect's structures."]}}